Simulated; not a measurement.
{"material": "amorphous SiO₂/largely crystalline HfO₂ with an oxide layer of 75% Mo and 25% V", "family": "dipole layers between amorphous silica and largely crystalline hafnia", "design": {"dopant": "V", "codopant": "Mo", "share": 75}, "added_cations_1e14_per_cm2": {"Mo": 5.44, "V": 1.81}, "method": "Learned potentials made this structure. NEP89 quenched the two films, and PET-MAD relaxed them, and then, with every mass set to 25 u, melted the middle of the stack at 5000 K, held it at 3200 K for 4.5 ps, cooled it to 1400 K in 9 ps and then to 100 K, and relaxed it. r²SCAN at 500 eV (PAW, Γ point, dipole correction) then relaxed it for up to 12 steps, towards 0.12 eV/Å. Atoms tagged 0 stayed where the potentials put them, and those tagged 2 moved as one body. The undoped stacks' and crystalline oxides' values were calculated beforehand in the DFT code, with the same PAW files. A threshold shift is the vacuum step of a blank, which is the same stack with a layer of HfO₂, less this stack's.", "check_against_measurements": "This method missed its check: for six elements, differences between mean shifts were 0.32 V off, where 0.25 was allowed and predicting no change gives 0.44. That supports a large change's direction, and not its size. The other quantities are unchecked. No measured shift was compared for Mo. No measured shift was compared for V.", "limits": "There is no silicon channel, gate metal or fixed charge, and the layer was put at the interface by hand. The potentials have no explicit long-range electrostatics. PET-MAD's energies favour large dipoles more than r²SCAN's do, so it probably exaggerates differences between layers. The slab's free faces can set its gap. The melt's height is fixed by an assumed volume for each oxide, which the added thickness mostly repeats.", "note": "This is one small glass. Its step scatters from glass to glass by 0.6 to 1.2 V, depending on the layer, so only the mean of many is a prediction. A state's shares are as the DFT code divides it among the atoms, and another division would give other shares.", "zero_of_the_shifts": "The blank only adds HfO₂ to HfO₂, which should shift nothing, yet its vacuum step lies 0.26 ± 0.05 V from that of the stack with no layer, for an unknown cause. So the zero of these shifts is unsure by about that much, and those from the blank were mostly more negative than the measured ones. This layer's mean shift is negative from the blank and positive from the stack with no layer, so the calculation doesn't show which way it moves a threshold.", "threshold_shift_of_all_cells_V": {"mean": -0.216, "standard_error": 0.086, "cells": 121, "mean_from_the_stack_with_no_layer": 0.033}, "left_out_of_the_mean_because": "the gap was under 0.2 eV", "r2SCAN": {"vacuum_step_hafnia_less_silica_eV": -2.458, "slab_gap_eV": 0.028, "highest_filled_state_shares": {"O": 0.95, "Si": 0.05, "Hf": 0.0, "Mo": 0.0, "V": 0.0}, "lowest_empty_state_shares": {"O": 0.35, "Si": 0.0, "Hf": 0.02, "Mo": 0.62, "V": 0.01}, "threshold_shift_V": 0.836, "largest_force_left_eV_per_angstrom": 0.453, "dopants": {"Mo": {"effective_coordination_number": 3.88, "oxygen_bond_angstrom": 1.78, "share_of_its_oxygens_on_Si": 0.17, "share_of_its_oxygens_on_Hf": 0.3}, "V": {"effective_coordination_number": 3.59, "oxygen_bond_angstrom": 1.709, "share_of_its_oxygens_on_Si": 0.14, "share_of_its_oxygens_on_Hf": 0.57}}, "Si_O_Si_bridges": 45, "oxygens_on_one_Si": 6, "O_O_bonds": 0}, "structure_from_the_learned_potentials": {"cell_angstrom": [10.5, 10.5, 30.0], "elements": "O Si O Si O O O Si Si Si Si O O O O O O O Si O O O O O O O O Si Si O O O Si Si Si Si O O O O O Si O Si Si O O Si O O O Si Si Si O O Si O O O O O O O O O O Si Si O O Si O O O O Hf O Hf O Hf O O O O O O O Hf O O O O Hf O Hf Hf Hf Hf Hf O O O O O O O O Hf Hf O O O O O O O O Hf Hf O O Hf O Hf O O Hf O Hf O Hf O O Hf O Hf O Hf Hf O Hf O O O O Mo O O O O Mo O O V V Mo Mo O O O O O O O O O O Mo O O O Mo O O", "tags": "1110001101110111100011001101110100101100111100011110000000010000010000011221121111111212211212212211222212111121112221121222222221121121221211221111111111111111111111111111111", "positions_angstrom": [[4.745, 0.737, 15.695], [2.971, 1.927, 12.364], [6.332, 2.513, 9.628], [8.991, 2.382, 6.109], [5.299, 9.043, 7.008], [9.316, 6.219, 5.023], [2.586, 0.407, 12.759], [8.198, 0.697, 11.479], [4.609, 7.704, 7.591], [1.709, 4.267, 11.106], [5.812, 2.318, 11.167], [2.94, 8.446, 11.797], [9.418, 9.768, 7.37], [1.536, 9.371, 8.126], [6.911, 5.56, 9.329], [2.801, 5.278, 11.817], [4.304, 5.119, 9.382], [3.86, 3.095, 7.896], [1.38, 1.75, 6.468], [6.755, 5.609, 5.015], [2.105, 0.15, 10.313], [4.928, 7.572, 9.2], [10.026, 8.776, 5.022], [5.055, 3.831, 5.756], [6.057, 3.649, 12.058], [8.517, 1.199, 9.951], [8.08, 2.36, 7.463], [5.473, 6.144, 9.784], [9.532, 5.68, 11.251], [9.59, 7.202, 11.786], [10.437, 7.407, 7.22], [9.042, 1.427, 12.718], [5.292, 5.45, 5.689], [2.692, 6.386, 6.04], [2.273, 0.134, 8.683], [8.342, 5.941, 8.648], [5.688, 6.19, 11.424], [9.537, 5.553, 9.632], [0.071, 2.704, 6.381], [8.96, 0.892, 5.404], [1.919, 4.291, 9.507], [2.046, 9.826, 11.679], [0.295, 4.803, 11.676], [9.801, 8.721, 11.277], [9.948, 10.167, 5.872], [8.339, 5.241, 7.208], [8.464, 3.611, 5.19], [7.427, 1.61, 8.766], [8.481, 9.613, 11.602], [0.527, 9.41, 12.065], [1.802, 2.743, 11.606], [4.161, 2.634, 6.374], [5.199, 0.071, 7.523], [8.218, 5.172, 5.589], [0.951, 0.298, 5.87], [2.693, 2.35, 5.702], [10.4, 7.28, 5.59], [2.547, 5.174, 7.133], [3.906, 0.121, 8.501], [10.132, 8.685, 9.716], [8.208, 7.57, 8.489], [5.4, 6.366, 7.056], [3.919, 6.022, 5.006], [6.625, 0.3, 8.23], [1.715, 1.569, 8.031], [4.26, 1.978, 11.387], [4.995, 1.237, 6.397], [9.597, 8.398, 8.22], [3.162, 4.442, 8.461], [3.12, 7.67, 6.934], [1.366, 6.71, 5.188], [6.628, 5.131, 12.238], [5.373, 9.797, 21.322], [1.833, 9.741, 24.99], [1.834, 6.243, 24.994], [5.354, 2.789, 21.306], [3.887, 4.55, 20.876], [1.831, 2.741, 24.991], [6.645, 2.764, 19.723], [0.066, 6.264, 21.366], [3.871, 1.018, 20.908], [5.322, 4.576, 19.332], [5.212, 1.037, 19.439], [5.446, 6.209, 21.328], [2.963, 4.018, 18.943], [4.238, 4.494, 22.981], [2.406, 1.012, 19.441], [9.488, 4.499, 22.98], [2.984, 7.992, 24.566], [8.11, 9.532, 20.733], [2.862, 9.588, 20.963], [9.491, 7.991, 22.981], [2.674, 8.272, 18.757], [2.98, 0.992, 24.563], [6.759, 0.994, 23.177], [1.399, 9.789, 19.553], [0.398, 9.741, 23.461], [5.649, 6.243, 23.465], [4.046, 7.91, 20.859], [9.448, 7.907, 20.92], [9.484, 0.998, 22.978], [1.513, 4.494, 23.176], [9.524, 9.745, 24.929], [9.522, 2.746, 24.931], [0.156, 9.767, 21.24], [9.526, 6.243, 24.936], [7.736, 1.091, 19.376], [6.032, 5.408, 16.78], [6.466, 9.905, 19.567], [9.336, 4.526, 20.809], [6.763, 4.494, 23.175], [10.312, 8.288, 19.041], [4.154, 6.73, 13.934], [6.57, 10.184, 17.43], [4.234, 0.993, 22.98], [7.085, 6.243, 24.994], [4.275, 9.744, 24.938], [3.432, 3.002, 16.33], [6.655, 6.182, 19.636], [8.23, 0.994, 24.562], [2.779, 2.844, 21.158], [4.275, 6.241, 24.934], [8.234, 7.992, 24.565], [1.518, 7.992, 23.175], [2.98, 4.491, 24.565], [7.082, 2.745, 24.992], [6.765, 7.992, 23.177], [5.645, 2.744, 23.464], [7.084, 9.742, 24.991], [9.141, 1.017, 20.887], [8.639, 6.385, 16.067], [5.646, 9.742, 23.466], [1.07, 10.142, 17.374], [7.79, 4.463, 19.355], [0.395, 2.744, 23.462], [10.382, 1.037, 19.193], [8.232, 4.494, 24.564], [1.509, 0.992, 23.174], [1.394, 2.868, 19.583], [0.397, 6.244, 23.465], [1.479, 6.99, 13.744], [4.352, 4.235, 17.51], [4.24, 7.999, 22.984], [4.272, 2.743, 24.933], [0.078, 4.317, 19.328], [2.976, 8.543, 15.936], [6.205, 1.102, 16.416], [9.102, 9.051, 16.57], [7.96, 7.347, 18.434], [6.374, 7.86, 15.479], [9.319, 1.241, 16.378], [2.455, 7.488, 17.117], [5.534, 7.987, 19.396], [5.981, 2.66, 17.45], [0.165, 1.058, 17.424], [2.097, 2.967, 15.208], [9.429, 7.657, 17.41], [2.88, 6.862, 12.823], [8.103, 2.762, 21.177], [1.13, 2.419, 17.289], [8.882, 3.573, 14.582], [2.951, 6.284, 20.784], [1.58, 4.446, 15.108], [8.183, 5.065, 11.851], [0.116, 2.629, 21.286], [6.656, 1.069, 11.787], [3.465, 6.03, 17.037], [0.538, 1.945, 14.64], [9.224, 1.946, 14.505], [6.666, 5.526, 13.842], [7.335, 1.356, 14.995], [0.685, 7.045, 16.895], [6.915, 6.28, 15.495], [3.12, 2.69, 13.793], [8.104, 6.398, 20.958]]}, "structure_after_r2SCAN": {"cell_angstrom": [10.5, 10.5, 30.0], "elements": "O Si O Si O O O Si Si Si Si O O O O O O O Si O O O O O O O O Si Si O O O Si Si Si Si O O O O O Si O Si Si O O Si O O O Si Si Si O O Si O O O O O O O O O O Si Si O O Si O O O O Hf O Hf O Hf O O O O O O O Hf O O O O Hf O Hf Hf Hf Hf Hf O O O O O O O O Hf Hf O O O O O O O O Hf Hf O O Hf O Hf O O Hf O Hf O Hf O O Hf O Hf O Hf Hf O Hf O O O O Mo O O O O Mo O O V V Mo Mo O O O O O O O O O O Mo O O O Mo O O", "tags": "1110001101110111100011001101110100101100111100011110000000010000010000011221121111111212211212212211222212111121112221121222222221121121221211221111111111111111111111111111111", "positions_angstrom": [[5.003, 1.231, 15.521], [3.051, 1.853, 12.298], [6.408, 2.515, 9.652], [8.991, 2.382, 6.109], [5.299, 9.043, 7.008], [9.316, 6.219, 5.023], [2.641, 0.347, 12.713], [8.324, 0.727, 11.442], [4.609, 7.704, 7.591], [1.744, 4.258, 11.106], [5.89, 2.312, 11.185], [3.058, 8.438, 11.647], [9.418, 9.768, 7.37], [1.557, 9.346, 8.15], [6.918, 5.547, 9.324], [2.839, 5.279, 11.788], [4.31, 5.116, 9.378], [3.86, 3.095, 7.896], [1.38, 1.75, 6.468], [6.755, 5.609, 5.015], [2.088, 0.183, 10.299], [4.94, 7.569, 9.197], [10.026, 8.776, 5.022], [5.055, 3.831, 5.756], [6.036, 3.66, 12.084], [8.579, 1.16, 9.891], [8.08, 2.36, 7.463], [5.484, 6.139, 9.766], [9.553, 5.654, 11.226], [9.571, 7.173, 11.787], [10.437, 7.407, 7.22], [9.286, 1.524, 12.557], [5.292, 5.45, 5.689], [2.692, 6.386, 6.04], [2.274, 0.133, 8.669], [8.342, 5.941, 8.648], [5.71, 6.191, 11.41], [9.559, 5.56, 9.609], [0.071, 2.704, 6.381], [8.96, 0.892, 5.404], [1.926, 4.279, 9.507], [2.105, 9.784, 11.617], [0.32, 4.784, 11.658], [9.844, 8.689, 11.281], [9.948, 10.167, 5.872], [8.339, 5.241, 7.208], [8.464, 3.611, 5.19], [7.453, 1.594, 8.755], [8.581, 9.647, 11.648], [0.62, 9.306, 12.047], [1.884, 2.741, 11.62], [4.161, 2.634, 6.374], [5.199, 0.071, 7.523], [8.218, 5.172, 5.589], [0.951, 0.298, 5.87], [2.693, 2.35, 5.702], [10.4, 7.28, 5.59], [2.547, 5.174, 7.133], [3.906, 0.121, 8.501], [10.137, 8.668, 9.715], [8.208, 7.57, 8.489], [5.4, 6.366, 7.056], [3.919, 6.022, 5.006], [6.625, 0.3, 8.23], [1.715, 1.569, 8.031], [4.352, 1.885, 11.338], [4.995, 1.237, 6.397], [9.597, 8.398, 8.22], [3.162, 4.442, 8.461], [3.12, 7.67, 6.934], [1.366, 6.71, 5.188], [6.658, 5.13, 12.212], [5.744, 10.297, 20.881], [2.206, 10.235, 24.534], [2.207, 6.737, 24.538], [5.727, 3.249, 20.866], [4.252, 5.056, 20.446], [2.204, 3.234, 24.534], [7.032, 3.264, 19.295], [0.434, 6.763, 20.908], [4.248, 1.516, 20.444], [5.698, 5.04, 18.954], [5.582, 1.506, 18.967], [5.822, 6.711, 20.872], [3.33, 4.554, 18.518], [4.611, 4.987, 22.525], [2.783, 1.509, 18.984], [9.86, 4.992, 22.523], [3.356, 8.486, 24.11], [8.493, 10.025, 20.316], [3.235, 10.075, 20.486], [9.864, 8.485, 22.525], [3.032, 8.817, 18.234], [3.353, 1.485, 24.107], [7.132, 1.488, 22.721], [1.766, 10.297, 19.088], [0.77, 10.235, 23.005], [6.021, 6.736, 23.009], [4.428, 8.405, 20.417], [9.817, 8.398, 20.449], [9.857, 1.491, 22.522], [1.886, 4.987, 22.72], [9.897, 10.239, 24.473], [9.895, 3.239, 24.474], [0.539, 10.275, 20.784], [9.899, 6.737, 24.48], [8.107, 1.576, 18.957], [6.419, 6.168, 16.715], [6.858, 10.374, 19.153], [9.702, 5.037, 20.344], [7.136, 4.988, 22.719], [10.684, 8.82, 18.58], [4.302, 6.783, 13.825], [6.932, 10.601, 17.042], [4.607, 1.486, 22.524], [7.458, 6.736, 24.537], [4.648, 10.238, 24.482], [3.825, 3.622, 15.945], [7.022, 6.68, 19.131], [8.602, 1.487, 24.106], [3.154, 3.337, 20.707], [4.648, 6.734, 24.478], [8.607, 8.486, 24.109], [1.891, 8.486, 22.718], [3.353, 4.984, 24.108], [7.454, 3.239, 24.536], [7.138, 8.485, 22.72], [6.017, 3.238, 23.008], [7.457, 10.235, 24.535], [9.535, 1.513, 20.427], [8.971, 6.84, 15.648], [6.019, 10.236, 23.009], [1.369, 10.614, 16.897], [8.167, 4.956, 18.902], [0.768, 3.237, 23.005], [10.761, 1.536, 18.698], [8.605, 4.987, 24.108], [1.882, 1.486, 22.718], [1.767, 3.366, 19.125], [0.77, 6.738, 23.009], [1.635, 7.124, 13.659], [4.726, 4.827, 17.133], [4.613, 8.492, 22.527], [4.644, 3.236, 24.477], [0.444, 4.809, 18.874], [3.28, 9.03, 15.396], [6.511, 1.572, 16.139], [9.475, 9.529, 16.026], [8.335, 7.91, 18.009], [6.761, 8.278, 14.818], [9.405, 1.719, 16.238], [2.784, 8.011, 16.622], [5.894, 8.489, 18.957], [6.372, 3.204, 17.055], [0.494, 1.539, 16.906], [2.376, 3.222, 15.071], [9.793, 8.178, 16.936], [3.013, 6.892, 12.725], [8.494, 3.264, 20.73], [1.539, 2.92, 16.901], [9.317, 3.84, 14.208], [3.323, 6.793, 20.324], [1.753, 4.587, 14.608], [8.195, 5.005, 11.776], [0.502, 3.104, 20.824], [6.811, 1.131, 11.832], [3.807, 6.563, 16.599], [0.752, 1.987, 14.687], [9.462, 2.19, 14.288], [6.801, 5.57, 13.812], [7.567, 1.775, 14.651], [1.03, 7.52, 16.444], [7.233, 6.713, 15.192], [3.288, 2.566, 13.733], [8.467, 6.906, 20.467]]}, "run_times": ["melt and quench of 2 cells with the learned potential PET-MAD, 64 runs (175 atoms): 3,344 to 6,126 s each on 4 vCPUs (AMD EPYC, Intel Xeon).", "r²SCAN relaxation, 128 runs (175 atoms): 108 to 1,922 s each on 16 vCPUs (AMD EPYC, Intel Xeon).", "HSE06 single point, 3 runs (175 atoms): 608 to 1,364 s each on 16 vCPUs (AMD EPYC, Intel Xeon)."]}